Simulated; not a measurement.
{"formula": "Cu2CdSiTeSe3", "space_group": "Cm", "property": "doping limits", "method": {"name": "r²SCAN supercells of the charged native defects, at one k-point, corrected for their size, and set against HSE06's band edges", "program": "VASP 6.6.1, with our DFT code for the band edges and the permittivity, and pydefect 0.10.1 for the correction", "known_error": "Where two crystals' limits differed by 0.75 eV or more, the one with the lower value had reached the higher measured carrier density in 26 of 26 p-type pairs, mostly against three oxides, and 36 of 47 n-type ones, and in wide gaps the limits can be too hopeful by 0.7 eV or more."}, "notes": ["A limit is the Fermi level at which the first of these native defects costs nothing, and says nothing of whether a dopant dissolves or is shallow.", "The remaining notes are on the crystal's structure and ground state.", "r²SCAN puts Cu's and Ag's filled d levels too high, so such a compound's gap is typically 0.6 to 1.1 eV too narrow, and can close."], "caution": "Some of these results are doubtful; see the notes after them.", "values": {"host_band_gap_eV": 1.37, "p_type_limit_above_valence_band_eV": 0.03, "n_type_limit_below_conduction_band_eV": 0.61, "growth_for_these_limits": "the best for each doping"}, "structure": {"cell": {"a": 8.287, "b": 8.237, "c": 6.878, "beta": 126.03}, "sites": [["Cu", "4b", 0, 0.2373, 0], ["Cd", "2a", 0.4943, 0, 0.4776], ["Si", "2a", 0.9767, 0, 0.4798], ["Te", "2a", 0.3524, 0, 0.7599], ["Se", "2a", 0.8913, 0, 0.7448], ["Se", "4b", 0.3576, 0.2779, 0.2237]], "relaxed_in": "r²SCAN", "starting_structure": "a calculated one from the Open Quantum Materials Database"}, "ground_state": {"method": "r²SCAN", "program": "our DFT code", "energy_above_hull_meV_per_atom": 21, "magnetic_order": "none"}, "notes_on_the_results": {"notes": ["The limits are from vacancies of Cu, Cd, Si, Te and Se; the vacancy of a whole SiTeSe₃ ion; interstitial Cu, Cd, Si, Te and Se; the antisites Se on Cu, Se on Cd, Se on Si, Te on Cu, Te on Cd, Te on Si, Cu on Se, Cu on Te, Cd on Se, Cd on Te, Cd on Cu, Si on Cu, Si on Cd, Cu on Cd, Cu on Si, Cd on Si, Si on Se and Si on Te. Net charges are in brackets, with any spin. With its electrons paired, each is taken at its usual charges, or, if it has none, at growing charges of both signs, up to one that is too great for it, and beyond 4 only as far as its ions' full charges lead. Unpaired electrons are tried where one of those states has a level for them. A listed state needn't be the defect's stable one anywhere in the gap, and at a high charge may include carriers that the host traps beside it. No molecular ion was calculated as an interstitial. The supercell has 48 atoms, and its images lie 10.7 Å apart. There, at one mean-value k-point, away from Γ, VASP relaxed 130 defect structures with PBEsol, and then, with r²SCAN, each defect's best at each charge that it held. A relaxation stops, often at its first step in the second functional, once it is predicted to gain under 4 meV more in the first or 8 meV in the second, and that gain is counted. One that runs out of steps may have up to 50 meV left. The size correction (after Kumagai and Oba) uses a static permittivity of 11.2 to 12.0 by axis.", "Aligned by the mean electrostatic potential, HSE06's valence-band top lies 0.56 eV below r²SCAN's, and its conduction-band bottom 0.12 eV above r²SCAN's, whose gap is 0.69 eV with the supercell's settings. These values leave out spin–orbit coupling, which narrows the ground state's gap by 0.06 eV. The chemical potentials are bounded by the crystal's competing phases, calculated in our DFT code with r²SCAN at 0 K. Any lower form of its own formula is ignored. These energies put the crystal 21 meV per atom above its competing phases of other formulas, which is within the functional's error, so it is taken as level with them, which narrows the chemical potentials' range or fixes them.", "p-type limit: 0.03 eV, counted from the valence-band top into the gap. With the Fermi level there, Cd on Cu (+) costs nothing. By HSE06's edges that is too near the edge to tell whether p-type doping is hindered. This is with chemical potentials, counted from the elements at 0 K, of −0.02 eV for Cu, −0.95 eV for Cd, −0.33 eV for Si, −0.19 eV for Te and −0.62 eV for Se, in equilibrium with solid CdTe from the Materials Project, solid Cu₄Si from our own calculations, solid Cu₃SiSe₄ from OQMD, solid SiSe₂ (structure by analogy) and solid Cu₇Te₄ from OQMD. The limit depends on how stable solid Cu₄Si, solid Cu₃SiSe₄, solid SiSe₂ and solid Cu₇Te₄ really are, for which only a predicted structure was used.", "In that growth, with the Fermi level at the valence-band top, the formation energies, in the order in which the donors would pin it, are −0.03 eV for Cd on Cu (+), 1.25 eV for Si on Cu (3+), 0.42 eV for interstitial Cu (+), 2.90 eV for interstitial Si (4+), 1.48 eV for interstitial Cd (2+), 1.59 eV for Si on Cu (2+, spin 1/2), 1.65 eV for the Te vacancy (2+), 1.65 eV for Te on Si (2+), 1.74 eV for Cd on Se (2+), 1.87 eV for Cd on Te (2+), 1.88 eV for Si on Cd (2+), 2.90 eV for Se on Cu (3+), 3.94 eV for the SiTeSe₃ vacancy (4+), 1.08 eV for Si on Cd (+, spin 1/2), 2.36 eV for interstitial Si (2+), 1.19 eV for Te on Cd (+, spin 1/2), 2.57 eV for Te on Cu (2+, spin 1/2), 2.58 eV for the Se vacancy (2+), 1.71 eV for Cu on Se (+), 1.74 eV for Te on Si (+, spin 1/2), 1.81 eV for Te on Cu (+), 1.82 eV for Cu on Te (+), 2.12 eV for Se on Cu (+), 2.16 eV for Cd on Te (+, spin 1/2), 2.17 eV for the Te vacancy (+, spin 1/2), 2.21 eV for Cd on Se (+, spin 1/2), 2.30 eV for the Se vacancy (+, spin 1/2) and 2.51 eV for interstitial Cd (+, spin 1/2). Where a defect costs more at a greater charge, by these energies it never takes that charge with the Fermi level in the gap. Cd on Cu (+) has 3 Se at 2.63 to 2.66 Å and 1 Te at 2.77 Å, where Cu had 3 Se at 2.43 Å and 1 Te at 2.56 Å.", "n-type limit: 0.61 eV, counted from the conduction-band bottom into the gap. With the Fermi level there, Cu on Cd (−) costs nothing. This is with chemical potentials, counted from the elements at 0 K, of −0.02 eV for Cu, −0.93 eV for Cd, −0.33 eV for Si, −0.20 eV for Te and −0.62 eV for Se, in equilibrium with solid CdTe from the Materials Project, solid Cu₄Si from our own calculations, solid Cu₃SiSe₄ from OQMD, solid SiSe₂ (structure by analogy) and solid Cu₂CdSiSe₄ from the Materials Project. The limit depends on how stable solid Cu₃SiSe₄ really is, for which only a predicted structure was used.", "In that growth, with the Fermi level at the conduction-band bottom, the formation energies, in the order in which the acceptors would pin it, are −0.61 eV for Cu on Cd (−), −0.57 eV for the Cu vacancy (−), −0.69 eV for the Cd vacancy (2−), 0.09 eV for Cu on Si (2−, spin 1/2), 0.14 eV for Cd on Si (2−), 0.45 eV for Cu on Si (3−), 0.33 eV for the Cd vacancy (−, spin 1/2), 1.35 eV for the Si vacancy (3−, spin 1/2), 1.88 eV for the Si vacancy (4−), 2.39 eV for Cu on Se (3−), 1.78 eV for Si on Te (2−), 1.85 eV for the Se vacancy (2−), 2.81 eV for Cu on Te (3−), 1.89 eV for the Te vacancy (2−), 0.96 eV for Cd on Si (−, spin 1/2), 1.94 eV for Si on Se (2−), 2.09 eV for Cu on Se (2−, spin 1/2), 2.41 eV for Cu on Te (2−, spin 1/2), 2.61 eV for interstitial Se (2−), 3.06 eV for Cd on Te (2−), 6.16 eV for Cd on Se (4−), 4.86 eV for Cd on Se (3−, spin 1/2), 1.66 eV for Si on Te (−, spin 1/2), 3.41 eV for interstitial Te (2−), 1.76 eV for the Te vacancy (−, spin 1/2), 1.83 eV for the Se vacancy (−, spin 1/2), 3.69 eV for Cd on Se (2−), 1.85 eV for Si on Se (−, spin 1/2), 1.99 eV for Cu on Se (−), 2.06 eV for Cu on Te (−), 2.46 eV for interstitial Se (−, spin 1/2), 3.00 eV for Cd on Te (−, spin 1/2), 3.04 eV for interstitial Te (−, spin 1/2) and 3.27 eV for Cd on Se (−, spin 1/2). Where a defect costs more at a greater charge, by these energies it never takes that charge with the Fermi level in the gap. Cu on Cd (−) has 3 Se at 2.46 to 2.52 Å and 1 Te at 2.59 Å, where Cd had 3 Se at 2.66 to 2.69 Å and 1 Te at 2.80 Å.", "Interstitial Si (3+), Se on Cu (2+), Se on Cd (4+), Se on Cd (2+), Se on Cd (3+), Se on Cd (+), Se on Si (2+), Se on Si (+), Te on Cu (3+), Te on Cd (4+), Te on Cd (2+), Te on Cd (3+), Cu on Se (3+), Cu on Se (2+), Cu on Te (3+), Cu on Te (2+), Cd on Se (4+), Cd on Se (3+), Cd on Te (4+) and Cd on Te (3+) are left out, since each doesn't hold that charge here, and takes electrons from the valence band or from distant atoms. Cd on Te (4−) and Cd on Te (3−) are left out, since each doesn't hold that charge here, and gives electrons to the conduction band or to distant atoms. Whether a defect holds a charge was tested only in PBEsol or r²SCAN, so a state that is left out might be held with the Fermi level between r²SCAN's band edge and HSE06's. The p-type limit lies beyond r²SCAN's own band edge, so such a state could pin the Fermi level sooner. A hole or an electron in a wide orbital that is made of a band's own states is taken to move with that band's edge from r²SCAN to HSE06. The formation energies above include that change, which is 1.11 eV for the Se vacancy (2+), 0.56 eV for the Se vacancy (+, spin 1/2), 0.56 eV for Te on Cu (2+, spin 1/2), 1.11 eV for Si on Cd (2+), 0.56 eV for the Cd vacancy (−, spin 1/2), 0.25 eV for Cd on Se (4−), 0.12 eV for Cd on Se (3−, spin 1/2) and 0.56 eV for Cd on Si (−, spin 1/2)."]}, "run_times": {"this_property": ["Our DFT code, r²SCAN single point (8 atoms, 60 k-points): 6 s on 4 vCPUs (AMD EPYC 9R45).", "Our DFT code, HSE06 single point with band energies (8 atoms, 75 k-points, bands at 3 k-points): 87 s on 16 vCPUs (Intel Xeon 6975P-C).", "Our DFT code, r²SCAN single point with band energies (8 atoms, 5×5×5 k-mesh, bands at 4 k-points): 13 s on 4 vCPUs (Intel Xeon 6975P-C).", "Our DFT code, r²SCAN DFPT Γ-point phonons, permittivity and Born charges with their ground state (8 atoms, 200 k-points, further k-points of its own for the field's response): 3.0 min on 16 vCPUs (AMD EPYC).", "pydefect, finite-size charge corrections, 193 runs: 2 to 9 s each on 4 vCPUs, summing to 9.6 min.", "Its runs, timed or not, include those on the perfect crystal, and any on an element, but not those behind its hull of competing phases."]}}